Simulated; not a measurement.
{"material": "Na(110) on IrSi(011) (MnP structure)", "family": "metal films on silicides and a germanide", "design": {"metal": "Na(110)", "substrate": "IrSi(011)"}, "interface": "Na(110) on IrSi(011) (MnP structure)", "metal_structure": "bcc", "model": "A clean film on a clean face, at 0 K. It is strained to a common cell with at least six of its atoms to a layer, and never to a smaller one or a multiple of that, even where the two lattices match, so it usually meets the face at many different sites. The work of adhesion is the work to part them, or twice the metal's surface energy if that is less. The contact angle follows from it by the Young–Dupré equation.", "method": "r²SCAN+rVV10 with PAW at 450 eV, in the DFT code. The learned potential PET-MAD searched for the face's reconstruction and the film's placing, and DFT relaxed the lowest that it found, with the ceramic's lower half held and the film's outer layers rigid. There is no dipole correction. Each material's crystal and surface energy, and an insulator's band edges, were calculated once beforehand, and aren't among this design's timed runs.", "check_against_measurements": {"summary": "No measurement of wetting was found for these crystals, so the values are unchecked. On insulating oxides and halides, the same method's changes were 0.73 J/m² off, against 0.84 for predicting none.", "properties": {}}, "caution": "Some of these results are doubtful; see the notes after them.", "work_of_adhesion_J_per_m2": 0.53, "work_to_part_J_per_m2": 1.6, "work_to_part_before_sides_relax_J_per_m2": 1.88, "work_to_part_by_PET_MAD_J_per_m2": 1.34, "given_back_as_sides_relax_J_per_m2": {"film": 0.21, "ceramic": 0.07}, "contact_angle_degrees": 0, "metal_surface_energy_J_per_m2": 0.26, "ceramic_surface_energy_mean_of_both_faces_J_per_m2": 2.0, "first_layer_above_highest_ceramic_atom_angstrom": 1.72, "first_layer_to_nearest_ceramic_atom": {"Na–Si": {"least_angstrom": 2.86, "mean_angstrom": 2.96, "film_atoms": 9, "film_atoms_near_the_least": 9, "near_means_within_angstrom": 0.35}, "Na–Ir": {"least_angstrom": 2.85, "mean_angstrom": 3.06, "film_atoms": 9, "film_atoms_near_the_least": 6, "near_means_within_angstrom": 0.35}}, "in_the_top_angstrom_of_a_cell_of_the_bare_face": "2 Si and 4 Ir", "area_angstrom2": 117.1, "film_principal_strains": [0.0412, -0.0024], "angle_as_laid_between_film_shortest_in_plane_bond_and_face_shortest_repeat_degrees": 12.0, "k_mesh": [4, 2, 1], "crystals": ["IrSi is indexed in Pnma, with a = 5.536 Å, b = 3.232 Å, c = 6.268 Å, as DFT relaxed it. It started from the Crystallography Open Database's entry 1527672, which PET-MAD relaxed first."], "structure_relaxed_by_PET_MAD": {"cell_angstrom": [[0.0, 7.052, 0.0], [-16.608, 0.0, 0.0], [0.0, 0.0, 29.101]], "elements": ["Si", "Si", "Si", "Si", "Si", "Si", "Ir", "Ir", "Ir", "Ir", "Ir", "Ir", "Ir", "Ir", "Ir", "Ir", "Ir", "Ir", "Si", "Si", "Si", "Si", "Si", "Si", "Si", "Si", "Si", "Si", "Si", "Si", "Ir", "Ir", "Ir", "Ir", "Ir", "Ir", "Ir", "Ir", "Ir", "Ir", "Ir", "Ir", "Si", "Si", "Si", "Si", "Si", "Si", "Si", "Si", "Si", "Si", "Si", "Si", "Ir", "Ir", "Ir", "Ir", "Ir", "Ir", "Ir", "Ir", "Ir", "Ir", "Ir", "Ir", "Si", "Si", "Si", "Si", "Si", "Si", "Na", "Na", "Na", "Na", "Na", "Na", "Na", "Na", "Na", "Na", "Na", "Na", "Na", "Na", "Na", "Na", "Na", "Na", "Na", "Na", "Na", "Na", "Na", "Na", "Na", "Na", "Na", "Na", "Na", "Na", "Na", "Na", "Na", "Na", "Na", "Na"], "positions_angstrom": [[-6.53, 5.687, 5.501], [-0.994, 5.687, 5.501], [-12.066, 5.687, 5.501], [-7.308, 2.162, 5.5], [-1.772, 2.162, 5.5], [-12.844, 2.162, 5.5], [-11.028, 0.661, 6.12], [-5.492, 0.661, 6.12], [-16.564, 0.661, 6.12], [-8.343, 4.188, 6.122], [-2.808, 4.188, 6.122], [-13.879, 4.188, 6.122], [-5.612, 3.663, 6.328], [-0.076, 3.663, 6.328], [-11.148, 3.663, 6.328], [-8.224, 0.137, 6.325], [-2.688, 0.137, 6.325], [-13.76, 0.137, 6.325], [-10.019, 5.709, 6.996], [-4.483, 5.709, 6.996], [-15.555, 5.709, 6.996], [-9.353, 2.183, 6.997], [-3.817, 2.183, 6.997], [-14.889, 2.183, 6.997], [-6.556, 0.158, 8.15], [-1.02, 0.158, 8.15], [-12.092, 0.158, 8.15], [-7.282, 3.684, 8.152], [-1.746, 3.684, 8.152], [-12.818, 3.684, 8.152], [-11.062, 2.192, 8.902], [-5.526, 2.192, 8.902], [-16.598, 2.192, 8.902], [-8.314, 5.718, 8.902], [-2.778, 5.718, 8.902], [-13.85, 5.718, 8.902], [-5.545, 5.22, 9.141], [-0.004, 5.241, 9.118], [-11.078, 5.242, 9.129], [-8.293, 1.697, 9.143], [-2.765, 1.714, 9.119], [-13.831, 1.69, 9.14], [-10.017, 0.193, 9.946], [-4.508, 0.205, 9.892], [-15.559, 0.193, 9.944], [-9.343, 3.731, 9.906], [-3.817, 3.718, 9.95], [-14.87, 3.732, 9.886], [-7.267, 5.207, 11.042], [-1.724, 5.187, 11.036], [-12.812, 5.217, 11.036], [-6.563, 1.678, 11.043], [-1.046, 1.66, 11.029], [-12.113, 1.66, 11.036], [-11.03, 3.707, 11.736], [-5.48, 3.705, 11.83], [-16.553, 3.7, 11.687], [-8.349, 0.182, 11.832], [-2.824, 0.176, 11.686], [-13.897, 0.18, 11.832], [-5.544, 6.696, 11.94], [-0.029, 6.689, 11.985], [-11.097, 6.71, 11.997], [-8.28, 3.178, 11.935], [-2.734, 3.168, 11.992], [-13.829, 3.165, 11.922], [-10.066, 1.723, 12.652], [-4.517, 1.655, 12.65], [-15.655, 1.716, 12.643], [-9.321, 5.182, 12.644], [-3.72, 5.242, 12.653], [-14.852, 5.181, 12.64], [-12.57, 8.672, 14.124], [-9.755, 6.944, 14.944], [-7.026, 8.704, 14.163], [-15.172, 7.053, 14.93], [-12.35, 4.914, 14.144], [-18.477, 7.815, 14.291], [-17.387, 11.356, 14.343], [-23.401, 5.188, 14.156], [-20.665, 10.518, 14.938], [-9.947, 10.459, 16.786], [-8.154, 7.341, 17.91], [-6.412, 4.147, 17.785], [-13.835, 9.792, 17.568], [-12.109, 6.572, 17.695], [-17.527, 8.988, 17.678], [-15.782, 5.725, 17.926], [-21.245, 8.024, 17.458], [-19.301, 5.119, 17.71], [-11.086, 8.543, 20.624], [-9.24, 5.409, 20.624], [-7.395, 9.326, 20.624], [-14.776, 7.759, 20.624], [-12.931, 4.625, 20.624], [-18.467, 6.976, 20.624], [-16.622, 10.894, 20.624], [-22.158, 6.192, 20.624], [-20.312, 10.11, 20.624], [-10.163, 10.502, 23.6], [-8.318, 7.368, 23.6], [-6.472, 4.234, 23.6], [-13.854, 9.718, 23.6], [-12.008, 6.584, 23.6], [-17.544, 8.935, 23.6], [-15.699, 5.801, 23.6], [-21.235, 8.151, 23.6], [-19.39, 5.017, 23.6]]}, "structure_relaxed_by_DFT": {"cell_angstrom": [[0.0, 7.052, 0.0], [-16.608, 0.0, 0.0], [0.0, 0.0, 29.101]], "elements": ["Si", "Si", "Si", "Si", "Si", "Si", "Ir", "Ir", "Ir", "Ir", "Ir", "Ir", "Ir", "Ir", "Ir", "Ir", "Ir", "Ir", "Si", "Si", "Si", "Si", "Si", "Si", "Si", "Si", "Si", "Si", "Si", "Si", "Ir", "Ir", "Ir", "Ir", "Ir", "Ir", "Ir", "Ir", "Ir", "Ir", "Ir", "Ir", "Si", "Si", "Si", "Si", "Si", "Si", "Si", "Si", "Si", "Si", "Si", "Si", "Ir", "Ir", "Ir", "Ir", "Ir", "Ir", "Ir", "Ir", "Ir", "Ir", "Ir", "Ir", "Si", "Si", "Si", "Si", "Si", "Si", "Na", "Na", "Na", "Na", "Na", "Na", "Na", "Na", "Na", "Na", "Na", "Na", "Na", "Na", "Na", "Na", "Na", "Na", "Na", "Na", "Na", "Na", "Na", "Na", "Na", "Na", "Na", "Na", "Na", "Na", "Na", "Na", "Na", "Na", "Na", "Na"], "positions_angstrom": [[-6.53, 5.687, 5.501], [-0.994, 5.687, 5.501], [-12.066, 5.687, 5.501], [-7.308, 2.162, 5.5], [-1.772, 2.162, 5.5], [-12.844, 2.162, 5.5], [-11.028, 0.661, 6.12], [-5.492, 0.661, 6.12], [-16.564, 0.661, 6.12], [-8.343, 4.188, 6.122], [-2.808, 4.188, 6.122], [-13.879, 4.188, 6.122], [-5.612, 3.663, 6.328], [-0.076, 3.663, 6.328], [-11.148, 3.663, 6.328], [-8.224, 0.137, 6.325], [-2.688, 0.137, 6.325], [-13.76, 0.137, 6.325], [-10.019, 5.709, 6.996], [-4.483, 5.709, 6.996], [-15.555, 5.709, 6.996], [-9.353, 2.183, 6.997], [-3.817, 2.183, 6.997], [-14.889, 2.183, 6.997], [-6.556, 0.158, 8.15], [-1.02, 0.158, 8.15], [-12.092, 0.158, 8.15], [-7.282, 3.684, 8.152], [-1.746, 3.684, 8.152], [-12.818, 3.684, 8.152], [-11.062, 2.192, 8.902], [-5.526, 2.192, 8.902], [-16.598, 2.192, 8.902], [-8.314, 5.718, 8.902], [-2.778, 5.718, 8.902], [-13.85, 5.718, 8.902], [-5.55, 5.211, 9.121], [-0.011, 5.231, 9.104], [-11.084, 5.228, 9.117], [-8.291, 1.7, 9.122], [-2.756, 1.704, 9.103], [-13.825, 1.685, 9.124], [-10.027, 0.194, 9.892], [-4.515, 0.203, 9.837], [-15.557, 0.185, 9.904], [-9.343, 3.723, 9.881], [-3.817, 3.711, 9.907], [-14.861, 3.729, 9.836], [-7.268, 5.126, 11.038], [-1.734, 5.105, 11.024], [-12.814, 5.141, 11.026], [-6.556, 1.616, 11.033], [-1.039, 1.578, 11.023], [-12.105, 1.59, 11.036], [-11.019, 3.638, 11.692], [-5.468, 3.64, 11.775], [-16.549, 3.62, 11.6], [-8.356, 0.113, 11.714], [-2.83, 0.095, 11.596], [-13.906, 0.104, 11.778], [-5.554, 6.629, 11.848], [-0.045, 6.617, 11.904], [-11.107, 6.635, 11.899], [-8.266, 3.108, 11.887], [-2.722, 3.094, 11.907], [-13.82, 3.092, 11.845], [-10.042, 1.634, 12.653], [-4.495, 1.576, 12.623], [-15.636, 1.652, 12.641], [-9.325, 5.133, 12.646], [-3.742, 5.181, 12.653], [-14.882, 5.092, 12.597], [-12.594, 8.578, 14.054], [-9.784, 6.87, 14.871], [-6.978, 8.524, 14.08], [-15.203, 6.943, 14.866], [-12.43, 4.908, 14.06], [-18.474, 7.761, 14.21], [-17.485, 11.321, 14.231], [-23.348, 5.145, 14.08], [-20.705, 10.431, 14.884], [-9.646, 10.383, 15.109], [-8.333, 7.609, 17.729], [-6.687, 4.195, 17.588], [-13.567, 9.559, 17.424], [-11.964, 6.195, 17.561], [-17.423, 8.85, 17.504], [-15.647, 5.483, 17.751], [-21.325, 7.914, 17.24], [-19.274, 5.036, 17.556], [-11.093, 8.472, 20.466], [-9.248, 5.338, 20.466], [-7.403, 9.256, 20.466], [-14.784, 7.689, 20.466], [-12.939, 4.554, 20.466], [-18.474, 6.905, 20.466], [-16.629, 10.823, 20.466], [-22.165, 6.122, 20.466], [-20.32, 10.039, 20.466], [-10.171, 10.431, 23.442], [-8.325, 7.297, 23.442], [-6.48, 4.163, 23.442], [-13.861, 9.648, 23.442], [-12.016, 6.513, 23.442], [-17.552, 8.864, 23.442], [-15.706, 5.73, 23.442], [-21.242, 8.08, 23.442], [-19.397, 4.946, 23.442]]}, "work_of_adhesion_is_capped": "The calculated work to part is larger than the metal's own work of cohesion, so the work of adhesion is the latter. The work to part is the interface's, and a margin of under about 0.1 J/m² doesn't settle which would break first.", "notes_on_the_results": {"warnings": ["The first layer's atoms have moved sideways against one another by 1.0 Å in rms, so that layer has turned or rearranged under the rest of the film, and the results are for that structure. In PET-MAD this placing takes 1.34 J/m² to part, against a median of 1.34 for all 16."]}, "run_times": ["search of a film's placings with PET-MAD (108 atoms): 106 s on 16 vCPUs (AMD EPYC).", "r²SCAN+rVV10 relaxation of a slab, 5 runs (36 to 108 atoms): 19 to 875 s each on 16 vCPUs (AMD EPYC)."]}